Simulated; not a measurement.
{"formula": "La2CoPd3As4", "space_group": "P-4m2", "property": "magnetic ground state among collinear orders", "method": {"name": "r²SCAN", "program": "dft", "known_error": "On metals of V to Ni other than oxides and halides in our tests, it told rightly whether a magnet has a net moment or is an antiferromagnet in 82 of 96, made strong magnets' net moments 14% too large on average, and gave moments to 13 of 22 that have no magnetic order. Its competing phases and elements may have used any of our builds. Put on one zero, their energies agreed within 0.13 meV per atom in nine of ten, but about one magnetic run in fifty ended in another state."}, "notes": ["The moments are spins alone, and a site's is that within a sphere whose radius is about 0.4 of its atom's shortest bond.", "A label such as Pd1 counts that element's sites, in the structure's order.", "r²SCAN puts the magnetic metals Cr, Fe and Co too low in energy beside many of their compounds, so one that has been made can seem unstable, most of all where that element is among its competing phases.", "Plain r²SCAN's moments in the antiferromagnetic metals that we tested were about right where the measured ones are large, but 1 to 2 μB too high where those are about 2 μB or less. Plain r²SCAN also gives moments, small or large, to many metals that have no magnetic order."], "caution": "Some of these results are doubtful; see the notes after them.", "values": {"magnetic_order": "antiferromagnetic", "kind_of_order_is_decided_in_this_method": false, "net_moment_μB_per_formula_unit": 0.0, "site_moments_μB": {"La": [0.03, -0.03], "Co": [1.71, -1.71], "Pd1": [0.1, -0.1]}, "list_of_orders": [{"order": "the ground state's order (spins opposed in none of the Co–Co pairs at 4.40 Å and all at 9.96 Å)", "energy_meV_per_magnetic_atom": -2.6}, {"order": "spins opposed in none of the Co–Co pairs at 4.40 Å and half at 9.96 Å", "energy_meV_per_magnetic_atom": -0.3}, {"order": "parallel spins", "energy_meV_per_magnetic_atom": 0}, {"order": "spins opposed in 1/4 of the Co–Co pairs at 4.40 Å and all at 9.96 Å", "energy_meV_per_magnetic_atom": 29}, {"order": "spins opposed in all of the Co–Co pairs at 4.40 Å and all at 9.96 Å", "energy_meV_per_magnetic_atom": 46}]}, "structure": {"cell": {"a": 4.4, "c": 9.956}, "sites": [["La", "2g", 0, 0.5, 0.247], ["Co", "1a", 0, 0, 0], ["Pd", "1b", 0.5, 0.5, 0], ["Pd", "2g", 0, 0.5, 0.6214], ["As", "1c", 0.5, 0.5, 0.5], ["As", "1d", 0, 0, 0.5], ["As", "2g", 0, 0.5, 0.8724]], "relaxed_in": "r²SCAN", "starting_structure": "a calculated one from the Alexandria database"}, "ground_state": {"method": "r²SCAN", "program": "dft", "energy_above_hull_meV_per_atom": 48}, "notes_on_the_results": {"notes": ["By their coarse meshes of k-points, the list's energies can be several meV off.", "The magnetic order is undecided, since the lowest states are too close to rank with confidence. One of them has a net moment of 1.6 μB per formula unit, and the values are for another. Spins are parallel out to 9.84 Å, and opposed in all of the Co–Co pairs at 9.96 Å and in all at 10.89 Å. The spins form alternating (001) layers, 10.0 Å apart.", "This is the lowest state found from nine collinear starts. The list's distances and energies, per Co, are from rougher runs with fewer k-points, on the structure relaxed from parallel spins. With the full k-points, and relaxed only where that promised a gain, this state lies 0.8 meV per Co below parallel spins. Relaxing this order promised next to no gain, so its structure is the one to which the parallel start relaxed. The list leaves out further states, from +44 up."]}}